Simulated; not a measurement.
{"formula": "CeMg", "space_group": "P4/mmm", "property": "plasma frequency and Fermi velocity", "method": {"name": "r²SCAN", "program": "The DFT code and BoltzTraP2 26.3.1", "known_error": "In our tests on 28 metals, its plasma frequencies missed the measured ones by 13% in the median and were mostly too high, most of all in the magnets Fe and FeSn, at 1.7 and 2.6 times the measured."}, "notes": ["BoltzTraP2 interpolated the bands from 405 irreducible k-points. The sums over the Fermi surface are at 300 K, without spin–orbit coupling. The plasma frequency is Drude's, unscreened. All electrons are taken to have one mean free path λ, which isn't calculated. Correlations that make electrons heavier are left out.", "These are the figures of the magnetic order that is given, and can change much with that order.", "Where Ce's 4f states lie at the Fermi level, their correlation can make the real velocity and plasma frequency far lower.", "The remaining notes are on the crystal's structure and ground state.", "r²SCAN leaves the 4f electron of trivalent Ce at the Fermi level, which can make an insulator a metal. A partly filled 4f shell has several states in r²SCAN, and a calculation can end in one that is up to 0.1 eV per atom above the lowest.", "r²SCAN can give a metal moments that are too large, or that the real one lacks, and can choose the wrong order."], "caution": "The crystal's structure or ground state is in some doubt; see the notes after the results.", "structure": {"cell": {"a": 3.826, "c": 4.101}, "sites": [["Ce", "1a", 0, 0, 0], ["Mg", "1d", 0.5, 0.5, 0.5]], "relaxed_in": "r²SCAN", "starting_structure": "a calculated one from the Materials Project"}, "values": {"plasma_frequency_eV": 2.86, "rms_fermi_velocity_1e5_m_per_s": 3.08, "resistivity_times_mean_free_path_1e-16_ohm_m2": 20.1, "lowest_plasma_frequency_eV": 2.76, "highest_plasma_frequency_eV": 3.05, "resistivity_times_mean_free_path_along_best_axis_1e-16_ohm_m2": 19.9, "resistivity_times_mean_free_path_along_worst_axis_1e-16_ohm_m2": 20.1}, "ground_state": {"method": "r²SCAN", "program": "dft", "energy_above_hull_meV_per_atom": 44, "magnetic_order": "antiferromagnetic"}, "notes_on_the_results": {"notes": ["The plasma frequency is 2.76 eV in the ab plane and 3.05 along c, with a root mean square of 2.86. On their own k-mesh, these sums have 0.99 states per eV and atom at the Fermi level.", "The resistivity times λ is 20.1 × 10⁻¹⁶ Ω m² in the ab plane and 19.9 along c, with a harmonic mean of 20.1.", "The remaining notes are on the crystal's structure and ground state.", "The crystal's relaxation began in space group Pm-3m with 2 atoms in the primitive cell, and didn't keep that symmetry.", "Another structure of this formula, one from the Materials Project in space group C2/m, lies 7 meV per atom below the crystal."]}, "run_times": {"this_property": ["r²SCAN single point with band energies, 5 runs (4 atoms, 1,728 k-points, spin-polarised): from 22 s (bands at 72 k-points) to 27 s (bands at 320 k-points) on 16 vCPUs (AMD EPYC), summing to 2.1 min.", "BoltzTraP2, band interpolation and Boltzmann transport, 3 runs (4 atoms, 12 bands): from 6 s (72 irreducible k-points) to 8 s (405 irreducible k-points) on 4 vCPUs (AMD EPYC), summing to 20 s.", "Together these used 34 vCPU-minutes."]}}